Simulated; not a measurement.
{"formula": "V4GaAl4", "space_group": "I4/mmm", "property": "relaxed structure and formation energy", "method": {"name": "r²SCAN", "program": "dft", "known_error": "On magnetic metals in our tests, it missed measured formation enthalpies by 0.08 eV per atom and volumes by 2% on average. Its competing phases and elements may have used any of our builds. Put on one zero, their energies agreed within 0.13 meV per atom in nine of ten, but about one magnetic run in fifty ended in another state."}, "notes": ["A learned potential took the relaxation's first steps, and DFT finished it. No distortion of lower symmetry was looked for, except any that an order of spins or orbitals brings, so the crystal may be unstable against one.", "In our tests the cohesive energies of 22 transition metals missed by 0.4 eV per atom on average, and a compound carries its elements' errors in proportion.", "The states at the Fermi level are averaged over about 0.1 eV.", "The formation energy is relative to bcc V, α-Ga and fcc Al.", "Our list of phases has no other structure of this formula, so none was compared.", "r²SCAN's large moments on V made several metals' volumes over 5% too large in our tests."], "caution": "Some of these results are doubtful; see the notes after them.", "values": {"formation_energy_eV_per_atom": -0.238, "energy_above_hull_meV_per_atom": 105, "cohesive_energy_eV_per_atom": 4.23, "band_gap_eV": 0.0, "states_at_fermi_level_per_eV_per_atom": 0.35, "unenhanced_sommerfeld_coefficient_mJ_per_K2_per_mol_of_atoms": 0.82, "density_g_per_cm3": 4.79, "volume_Å3_per_atom": 14.68, "magnetic_order": "antiferromagnetic", "kind_of_order_is_decided_in_this_method": true, "net_moment_μB_per_formula_unit": 0.0, "dimensions_of_bonding": 3, "is_polar": false, "nearest_neighbours_Å": {"V–Al": 2.67, "Ga–Al": 2.73}, "neighbours": {"V": "6 Al (4 at 2.67 and 2 at 2.82 Å), 1 Ga at 2.76 Å and 5 V (4 at 2.79 and 1 at 2.99 Å) [cuboctahedron]", "Ga": "8 Al at 2.73 Å and 4 V at 2.76 Å [cuboctahedron]", "Al": "6 V (4 at 2.67 and 2 at 2.82 Å), 4 Al (2 at 2.68 and 2 at 2.87 Å) and 2 Ga at 2.73 Å [cuboctahedron]"}, "shortest_distances_of_other_pairs_Å": {"Ga–Ga": 3.65}, "lowest_mixture_of_other_formulas": [{"formula": "VAl", "space_group": "P2_1/m", "share_of_atoms": 0.756, "formation_energy_eV_per_atom": -0.351, "structure_is_from": "OQMD"}, {"formula": "V2Ga5", "space_group": "P4/mbm", "share_of_atoms": 0.156, "formation_energy_eV_per_atom": -0.305, "structure_is_from": "the Materials Project"}, {"formula": "VAl3", "space_group": "I4/mmm", "share_of_atoms": 0.089, "formation_energy_eV_per_atom": -0.336, "structure_is_from": "the Materials Project"}], "energy_above_that_mixture_meV_per_atom": 105}, "structure": {"cell": {"a": 8.51, "c": 3.649}, "sites": [["V", "8i", 0.3244, 0, 0], ["Ga", "2a", 0, 0, 0], ["Al", "8h", 0.3313, 0.3313, 0]], "relaxed_in": "r²SCAN", "before_relaxation": {"source": "a calculated one from the Alexandria database", "space_group": "I4/mmm", "cell": {"a": 8.468, "c": 3.615}, "sites": [["V", "8i", 0.3311, 0, 0], ["Ga", "2a", 0, 0, 0], ["Al", "8h", 0.3294, 0.3294, 0]]}}, "notes_on_the_results": {"notes": ["The hull is built from a list of measured and predicted phases of these elements, in the same method. Most of those were relaxed by a learned potential and then loosely by DFT, which in a few left the potential's cell as it was. Where a further search of such a phase's structure and magnetic order ended lower and lowers the hull, that result counts.", "Only some starts reach its moments, and DFT often gives such a metal moments that the real one lacks, so this one's may not be real."]}, "run_times": {"relaxation_and_ground_state": ["The learned potential PET-OMat, first guess at the structure, which DFT may not use (9 atoms): 10 s on 4 vCPUs (AMD EPYC).", "r²SCAN single point, 17 runs: from 5 s (9 atoms, 320 k-points, light settings) to 42 s (9 atoms, 320 k-points, spin-polarised, light settings) on 4 vCPUs, summing to 4.8 min.", "r²SCAN single point, 10 runs (spin-polarised): from 13 s (18 atoms, 160 k-points, light settings) to 26 s (18 atoms, 180 k-points, light settings) on 16 vCPUs (Intel Xeon), summing to 2.9 min.", "r²SCAN relaxation, 3 runs (9 atoms): from 8 s (375 k-points, 6 steps) to 12 s (375 k-points, spin-polarised, 7 steps) on 16 vCPUs, summing to 30 s.", "r²SCAN relaxation (9 atoms, 320 k-points, 6 steps): 13 s on 4 vCPUs (AMD EPYC).", "r²SCAN single point with band energies (9 atoms, 648 k-points, bands at 259 k-points, spin-polarised): 36 s on 16 vCPUs (AMD EPYC).", "Together these used 85 vCPU-minutes."]}}